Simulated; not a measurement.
{"formula": "YCo4Ga", "space_group": "P6/mmm", "property": "electric field gradients and quadrupole couplings", "method": {"name": "r²SCAN", "program": "dft", "known_error": "In our tests on 74 crystals, none a known magnet or with a U, 83 quadrupole couplings lay typically 10% from the measured ones, but small ones can be far off, and in four salts with nearly degenerate d orbitals Fe's Mössbauer splittings were mostly 1.6 to 3 times too large."}, "notes": ["The gradients are for atoms at rest. Vzz is the tensor's principal value of largest size. A coupling is the size of eQVzz/h, for the isotope's tabulated quadrupole moment Q (Stone, IAEA, INDC(NDS)-0833, 2021). A site's number counts its element's sites in the structure's order.", "The remaining notes are on the crystal's structure and ground state.", "r²SCAN puts the magnetic metals Cr, Fe and Co too low in energy beside many of their compounds, so one that has been made can seem unstable, most of all where that element is among its competing phases.", "r²SCAN can give a metal moments that are too large, or that the real one lacks, and can choose the wrong order."], "values": {"sites": {"Y1": {"Vzz_1e21_V_per_m2": 9.09, "asymmetry": 0.07}, "Y2": {"Vzz_1e21_V_per_m2": 8.75, "asymmetry": 0.05}, "Co1": {"Vzz_1e21_V_per_m2": -1.28, "asymmetry": 0.02, "isotope": "59Co", "quadrupole_coupling_size_MHz": 13.0, "highest_NQR_line_MHz": 2.79}, "Co2": {"Vzz_1e21_V_per_m2": 4.38, "asymmetry": 0.07, "isotope": "59Co", "quadrupole_coupling_size_MHz": 44.5, "highest_NQR_line_MHz": 9.53}, "Ga": {"Vzz_1e21_V_per_m2": 6.84, "asymmetry": 0.42, "Vzz_axis": "at right angles to c", "isotope": "69Ga", "quadrupole_coupling_size_MHz": 28.3, "highest_NQR_line_MHz": 14.5}}}, "structure": {"cell": {"a": 8.658, "c": 3.973}, "sites": [["Y", "1a", 0, 0, 0], ["Y", "2c", "1/3", "2/3", 0], ["Co", "6j", 0.3177, 0, 0], ["Co", "6m", 0.1635, 0.327, 0.5], ["Ga", "3g", 0.5, 0, 0.5]], "relaxed_in": "r²SCAN", "starting_structure": "a guess, made by putting other elements into another crystal's structure, and relaxing or resizing it with learned potentials"}, "ground_state": {"method": "r²SCAN", "program": "dft", "energy_above_hull_meV_per_atom": 23, "magnetic_order": "antiferromagnetic"}, "notes_on_the_results": {"notes": ["By Löwdin's projections, Ga's p orbital along the axis of Vzz holds 0.88 electrons, and the two across it 1.00 each on average. These counts move charge from anions to cations, so they compare only between sites with like neighbours, and to about 0.03 electron. In our tests an imbalance of under 0.2 electron followed the gradient poorly.", "At Y1, Y2, Co1 and Co2, a coarser mesh of k-points may change the gradient by up to a quarter, or by 0.04 × 10²¹ V/m² where it is small.", "The gradients are those of the magnetic state, whose order, uneven filling of the orbitals or slight distortion can give a site a gradient or an asymmetry that the structure's symmetry forbids. Where it makes a site's atoms differ, the largest is given. Vzz runs from +6.48 to +6.84 at Ga, from −1.28 to +1.07 at Co1 and from +3.79 to +4.38 at Co2. An NQR line leaves out the hyperfine field of that order, which would split it."]}, "run_times": {"this_property": ["r²SCAN single point with electric field gradients, 2 runs (36 atoms, spin-polarised): 2.2 min (112 k-points) and 2.9 min (198 k-points) on 16 vCPUs (AMD EPYC).", "r²SCAN single point (36 atoms, 234 k-points, spin-polarised): 5.1 min on 16 vCPUs (AMD EPYC).", "Together these used 2.7 vCPU-hours."]}}